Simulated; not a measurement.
{"formula": "FeTiO3", "space_group": "Cmcm", "property": "altermagnetism and spin splitting", "method": {"name": "r²SCAN+U (U = 2.5 eV on Fe and 1.4 eV on Ti)", "program": "dft", "known_error": "Its classing of a given order agreed with a second analysis for all 137 antiferromagnets in our tests, so it is as sure as the calculated order and structure."}, "notes": ["The remaining notes are on the crystal's structure and ground state.", "In our tests on oxides, the gap in r²SCAN with a U missed measured ones by 0.5 eV on average, and was about as often too wide as too narrow.", "r²SCAN+U can choose the wrong magnetic order, or give one to a crystal that really has none."], "caution": "The crystal's structure or ground state is in some doubt; see the notes after the results.", "values": {"is_altermagnet": false, "largest_spin_moment_within_a_sphere_μB": 3.27}, "measured": ["Measured on FeTiO3 (R-3): ordered moment 4 μB (for Fe, approximate, neutron diffraction).", "Measured on FeTiO3 (ilmenite, R-3): ordered moment 4 μB (for Fe)."], "structure": {"cell": {"a": 5.331, "b": 10.402, "c": 5.334}, "sites": [["Fe", "4c", 0, 0.0875, 0.25], ["Ti", "4c", 0, 0.4348, 0.25], ["O", "4c", 0, 0.2695, 0.25], ["O", "8e", 0.2625, 0, 0]], "relaxed_in": "r²SCAN+U (U = 2.5 eV on Fe and 1.4 eV on Ti)", "starting_structure": "a calculated one from the Materials Project"}, "ground_state": {"method": "r²SCAN+U", "program": "dft", "energy_above_hull_meV_per_atom": 76, "magnetic_order": "antiferromagnetic"}, "notes_on_the_results": {"notes": ["In the calculated order, spins are parallel out to 3.23 Å, and opposed in all of the Fe–Fe pairs at 5.06 Å and in none at 5.33 Å. The real crystal's pattern can be another.", "It isn't an altermagnet, since a translation takes one spin's atoms to the other's, which makes the two spins' bands the same at every k-point. None of the orders that were searched is one.", "The remaining notes are on the crystal's structure and ground state.", "The crystal's relaxation began in space group P-1 with 10 atoms in the primitive cell, and ended within 0.03 Å of the higher symmetry of space group Cmcm.", "The crystal lies 76 meV per atom above another structure of this formula, one from the Materials Project in space group P-1."]}}